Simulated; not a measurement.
{"property": "adsorption energy", "adsorbate": "CoCp(CO)2", "adsorbate_name": "dicarbonyl(cyclopentadienyl)cobalt", "adsorbate_formula": "C7H5CoO2", "surface": "Mo(110), with half a layer of O in threefold hollows (2×1)", "series": ["Adsorption of CoCp(CO)2 on metals with adsorbed O, changing the metal, with its usual cover of O", "Adsorption of CoCp(CO)2 on the metals, nitrides and oxides that meet in selective deposition, changing the surface"], "definition": "The energy of the slab with one adsorbate, less those of the relaxed clean slab and the free adsorbate, so that a negative one means binding. It has no zero-point, thermal or spin–orbit term.", "method": "Plane-wave PAW DFT, with a dipole correction and Gaussian smearing of 0.2 eV, extrapolated to none. r²SCAN+rVV10 relaxed the slabs at a cutoff of 570 eV with a Γ-centred 3×3 mesh. rev-vdW-DF2 and vdW-DF2 each relaxed the lowest structure and its references again, with no search of its own (so a looser form may be lower in it) and with the slab scaled to its own lattice, at 510 eV (570 for vdW-DF2). The free adsorbate is in a box, at Γ with 0.01 eV of smearing, relaxed from a conformer that the learned potential OrbMol chose. The DFT code's cutoffs are the middle of a smooth edge, and its single points have its search for lower electronic states. The slab's runs have no spin, and that with the adsorbate was tested for a magnetic state.", "slab": "The slab was cut from the bulk crystal, with 4 atomic layers. The lowest 2 are held at the bulk's places. Its cell has 64 Mo and 8 O, and one adsorbate on one side, which is 0.89 per nm².", "search": "The learned potential PET-MAD with D3 and another learned potential proposed poses from 240 starts and 48 further moves. DFT took a few steps in 14 trials, and went on to relax 5. The search was for the whole molecule, and didn't look for its reactions, whose products may lie much lower. A further search with PET-MAD, from 80 more starts, let the molecule's ligands slip on its metal, and DFT's trials include its best whole poses. Starts were put in contact, so a barrier may lie between the gas and a structure here.", "known_errors": "This sort of face wasn't checked against measurements. On others r²SCAN+rVV10 mostly bound small adsorbates too strongly, with mean errors of 23% for atoms, radicals and CO on bare metals, 31% for other molecules there and 41% on bare conducting compounds. Against the RPA on its own structures, on Cu, Ru, Mo and TiN, r²SCAN+rVV10 bound molecules more strongly by 0.42 eV on average (44%, in 38 cases), and atoms and radicals by 0.45 eV (12%, in 17). rev-vdW-DF2 did so by 21% and 13%. In 70 random cases, two searches that were at least as thorough as this one differed by over 0.05 eV in five (by up to 1.2 eV, or about 50%), and in a sixth only one of them found a minimum with the molecule whole. So a lower structure is missed in a few per cent or more. In 25 cases, 1.3 to 2 times the area moved the energy by 0.02 eV on average (1%), and 0.19 at most. On ten metallic faces two more held layers moved CO's and O's energies by 0.06 eV on average (2%), and by 0.13 at most.", "notes": ["The pattern of O is borrowed from W(110)."], "adsorption_energy_eV": {"r²SCAN+rVV10": -1.93, "rev-vdW-DF2": -1.61, "vdW-DF2": -0.25}, "agreement": "The 3 functionals agree on the sign. They span 1.68 eV, or 87% of r²SCAN+rVV10's value.", "log10_of_the_desorption_rate_per_s": {"about": "Only an estimate, which takes the binding energy for the barrier. Its prefactor of 1e16 per second is assumed, and could be off by two or three powers of ten. Each 0.1 eV of error in the energy is about another, and r²SCAN+rVV10 mostly binds too strongly, so the true rate is probably higher, and may lie outside the range. A reaction may come first.", "150 °C": {"r²SCAN+rVV10": -7, "range_over_the_functionals": [-7, 13]}, "300 °C": {"r²SCAN+rVV10": -1, "range_over_the_functionals": [-1, 14]}}, "in_r²SCAN+rVV10": {"geometry": {"about": "A bond here is a distance within 0.4 Å of the sum of two covalent radii, or 0.3 Å with H.", "binding": "2 of its C are each bonded to 3 Mo of the surface; 1 of its O is bonded to 2 Mo of the surface; 1 of its O is bonded to 1 Mo of the surface.", "bonds_to_the_surface": {"adsorbate C (which had bonds to 1 Co and 1 O) to surface Mo (which had 1 O among its neighbours)": {"ang": [2.17, 2.23, 2.27, 2.35], "bond_index_ICOBI": [0.55, 0.47, 0.29, 0.23]}, "adsorbate O (which had bonds to 1 C) to surface Mo (which had 1 O among its neighbours)": {"ang": [2.15, 2.2], "bond_index_ICOBI": [0.31, 0.28]}, "adsorbate C (which had bonds to 1 Co and 1 O) to surface Mo (which had 2 O among its neighbours)": {"ang": [2.29, 2.63], "bond_index_ICOBI": [0.38, 0.14]}, "adsorbate O (which had bonds to 1 C) to surface Mo (which had 2 O among its neighbours)": {"ang": [2.28], "bond_index_ICOBI": [0.25]}}, "height_of_its_lowest_C_over_the_outermost_O_ang": 0.38, "its_most_changed_bonds_free_and_adsorbed_ang": {"C–O": [[1.15, 1.312], [1.15, 1.243]], "Co–C": [[1.716, 1.822], [1.714, 1.784], [2.052, 2.082], [2.087, 2.061]], "C–C": [[1.405, 1.423], [1.437, 1.423], [1.441, 1.43], [1.415, 1.416]]}, "largest_move_in_the_slab_but_for_H_ang": {"Mo": 0.27}, "shortest_distance_to_its_periodic_images_ang": 5.54}, "parts_of_the_energy_eV": {"straining_the_slab": 0.75, "straining_the_adsorbate": 3.06, "between_its_periodic_images_without_the_slab": 0.01, "joining_the_two_in_those_shapes": -5.75}, "rVV10's_term_within_the_whole_eV": -0.86, "bader_charges_e": {"net_on_the_adsorbate's_atoms": -1.32, "at_its_closest_bonds_before_and_after": {"surface Mo (which had 1 O among its neighbours)": [0.37, 0.87], "adsorbate O (which had bonds to 1 C)": [-1.19, -1.15], "adsorbate C (which had bonds to 1 Co and 1 O)": [0.97, 0.31], "surface Mo (which had 2 O among its neighbours)": [0.62, 0.74]}}, "dipole_of_the_free_adsorbate_debye": 3.1, "work_function_clean_and_covered_eV": [5.17, 4.33], "d_band_centre_of_the_clean_site_from_the_fermi_level_eV": {"Mo": -0.37}, "other_relaxed_structures": [{"binding": "Its Co is bonded to 1 Mo and 1 O of the surface; 2 of its C are each bonded to 3 Mo of the surface; 2 of its O are each bonded to 2 Mo of the surface.", "closest_bonds": ["adsorbate Co (which had bonds to 7 C) to surface Mo (which had 1 O among its neighbours), 2.57 Å", "adsorbate C (which had bonds to 1 Co and 1 O) to surface Mo (which had 1 O among its neighbours), 2.10 Å"], "energy_from_the_same_zero_eV": -1.56}], "structure": {"about": "In Å, from the slab's nearest atom, with z along the outward normal.", "cell_ang": [[10.891, 0.0, 0.0], [-3.63, 10.268, 0.0], [0.0, 0.0, 29.0]], "adsorbate": ["Co -0.40 -2.90 2.68", "C -2.01 -3.24 3.97", "C -1.03 -4.24 4.15", "C 0.19 -3.59 4.54", "C -0.06 -2.19 4.60", "C -1.42 -1.97 4.24", "H -3.01 -3.40 3.59", "H -1.14 -5.29 3.95", "H 1.14 -4.07 4.70", "H 0.67 -1.42 4.82", "H -1.90 -1.02 4.12", "C 0.67 -4.12 1.85", "O 1.08 -5.24 2.19", "C -0.57 -1.49 1.61", "O -1.09 -0.31 1.82"], "nearest_atoms_of_the_slab": ["Mo 0.00 0.00 0.00", "Mo 0.82 -2.62 0.29", "Mo 1.80 -5.23 0.11", "Mo -2.62 -0.14 0.14", "Mo -1.79 -2.78 0.16", "Mo -0.87 -5.33 0.09", "O 3.35 -4.32 1.22", "O -2.38 -4.48 1.21", "O -3.28 -1.83 1.22", "O 1.46 0.81 1.21", "O 2.46 -1.72 1.28", "O -1.35 -6.96 1.20", "O -4.07 0.78 1.24", "Mo -0.92 2.54 0.02", "Mo 0.09 -7.89 0.08", "O 4.12 -6.93 1.20", "Mo -0.84 -1.41 -2.14", "Mo 3.70 -2.72 0.06"]}}, "as_the_other_functionals_relaxed_it": {"rev-vdW-DF2": {"lattice_longer_by_percent": 0.1, "bond_from_its_C_to_Mo_ang": 2.2}, "vdW-DF2": {"lattice_longer_by_percent": 2.7, "binding": "2 of its C are each bonded to 2 Mo of the surface; 2 of its O are each bonded to 1 Mo of the surface.", "bond_from_its_C_to_Mo_ang": 2.25}}, "orbital_levels_from_the_vacuum_eV": {"about": "An empty level within 1.2 eV of the vacuum is left out.", "r²SCAN+rVV10": {"free_adsorbate": {"highest_filled": -5.24, "lowest_empty": -2.22}}}, "runs_below": "They are those on the slab with its adsorbate, and any that ran out of memory. The references' had like inputs, and are left out with their warnings. The first steps were stopped after six on purpose, which the DFT code can call a failure.", "run_times": ["relaxations with a learned potential, and not DFT (87 atoms): 43 s on one shared H100.", "search for poses with the learned potential PET-MAD-S 1.6.0 and D3, 2 runs (87 atoms): 1,218 to 1,377 s each on 16 vCPUs (AMD EPYC).", "r²SCAN+rVV10 first steps from several poses in the DFT code, 4 runs (87 atoms): 911 to 4,249 s each on 8 vCPUs (AMD EPYC, Intel Xeon).", "r²SCAN+rVV10 relaxation, 7 runs (87 atoms): 1,276 to 4,459 s each on 8 vCPUs (AMD EPYC, Intel Xeon).", "r²SCAN+rVV10 single point, 2 runs (87 atoms): 233 to 1,014 s each on 16 vCPUs (AMD EPYC).", "run in the DFT code that needed more memory, 2 runs: 109 to 353 s each on 8 vCPUs (AMD EPYC).", "rev-vdW-DF2 relaxation (87 atoms): 808 s on 8 vCPUs (AMD EPYC).", "rev-vdW-DF2 single point (87 atoms): 74 s on 16 vCPUs (AMD EPYC).", "vdW-DF2 relaxation (87 atoms): 1,319 s on 16 vCPUs (Intel Xeon).", "vdW-DF2 single point (87 atoms): 171 s on 16 vCPUs (AMD EPYC)."]}